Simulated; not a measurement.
{"series": "CH3C(CH3)C(CH3)CH3* → CH3C(CH2)C(CH3)CH3* + H*, on the clean faces of conductors", "what_changes": "the face", "about": "These values are gathered from the members' own records, and the series may have further members that aren't given here. A pair of members is compared in the methods that have both. The methods disagree on it if two put it in opposite orders, each by more than any stated margin, and it's otherwise too close to tell if one is within that margin. Signs are counted likewise. A percentage is null where the mean size is within the margin. Agreement between methods doesn't show that they're right.", "quantities": [{"quantity": "the reaction's energy, in eV", "methods_and_checks": ["Plane-wave PAW DFT. rev-vdW-DF2 made the structures and vibrations, from starts that learned potentials proposed, and r²SCAN+rVV10, optB88-vdW and RPBE are single points on those structures. optB88-vdW is close kin to rev-vdW-DF2, so their agreement shows little, and RPBE has no dispersion, so it binds large fragments too weakly. A star marks what is adsorbed. Each fragment is alone in its cell on a clean face, where a film that grows is crowded and rough. Energies are electronic, with no zero-point energy unless they say so. Against 9 binding energies of H, O and small molecules on Ru, Rh and Ir, derived from measurements, the mean absolute error was 0.33 eV (29% of the mean size) in rev-vdW-DF2, 0.49 (43%) in r²SCAN+rVV10, 0.33 (29%) in optB88-vdW and 0.29 (25%) in RPBE. In rev-vdW-DF2, all of them were too strong. RPBE's error is mostly that of NH₃ and two alkanes, which it binds too weakly or not at all. In rev-vdW-DF2, 7 differences between them of over 0.2 eV (0.61 on average) were 25% off, and 100% had the right sign. So rev-vdW-DF2 missed our pass mark (0.2 eV and 25%, with differences under 50% off and 85% right in sign). Trends between faces are barely tested. No measured case had a halogen, a precursor or a large ligand, or was on Mo or a compound."], "members": [{"member": "CsCl-type RuSi(110)", "rev-vdW-DF2": 0.17, "r²SCAN+rVV10": 0.22, "optB88-vdW": 0.23, "RPBE": 0.3}, {"member": "Ru(0001)", "rev-vdW-DF2": -0.64, "r²SCAN+rVV10": -0.69, "optB88-vdW": -0.53, "RPBE": -0.47}, {"member": "Ru(10-11)", "rev-vdW-DF2": -0.6, "r²SCAN+rVV10": -0.69, "optB88-vdW": -0.46, "RPBE": -0.5}, {"member": "Ru(10-15)", "rev-vdW-DF2": -0.59, "r²SCAN+rVV10": -0.68, "optB88-vdW": -0.49, "RPBE": -0.5}, {"member": "RuAl(100)", "rev-vdW-DF2": -0.35, "r²SCAN+rVV10": -0.37, "optB88-vdW": -0.37, "RPBE": -0.43}, {"member": "RuAl(110)", "rev-vdW-DF2": -0.57, "r²SCAN+rVV10": -0.74, "optB88-vdW": -0.45, "RPBE": -0.5}], "agreement": {"margin": 0.05, "all methods but RPBE": {"on_each_member's_sign": {"agree": 6, "disagree": 0}, "on_each_pair's_order": {"agree": 9, "disagree": 0, "too_close_to_tell": 6}}, "all methods": {"on_each_member's_sign": {"agree": 6, "disagree": 0}, "on_each_pair's_order": {"agree": 8, "disagree": 0, "too_close_to_tell": 7}}, "r²SCAN+rVV10 against rev-vdW-DF2": {"on_each_member's_sign": {"agree": 6, "disagree": 0}, "on_each_pair's_order": {"agree": 9, "disagree": 0, "too_close_to_tell": 6}, "mean_difference": -0.0617, "mean_absolute_difference_as_percent_of_the_mean_size": 16.1, "mean_absolute_difference_in_changes_between_members_as_percent_of_their_mean_size": 28.0}, "optB88-vdW against rev-vdW-DF2": {"on_each_member's_sign": {"agree": 6, "disagree": 0}, "on_each_pair's_order": {"agree": 10, "disagree": 0, "too_close_to_tell": 5}, "mean_difference": 0.085, "mean_absolute_difference_as_percent_of_the_mean_size": 18.8, "mean_absolute_difference_in_changes_between_members_as_percent_of_their_mean_size": 20.5}, "RPBE against rev-vdW-DF2": {"on_each_member's_sign": {"agree": 6, "disagree": 0}, "on_each_pair's_order": {"agree": 8, "disagree": 0, "too_close_to_tell": 7}, "mean_difference": 0.08, "mean_absolute_difference_as_percent_of_the_mean_size": 21.9, "mean_absolute_difference_in_changes_between_members_as_percent_of_their_mean_size": 29.9}}}, {"quantity": "the barrier, as the rise from the reactants to the highest of them, the top and the products, in eV", "methods_and_checks": ["Plane-wave PAW DFT. rev-vdW-DF2 made the structures and vibrations, from starts that learned potentials proposed, and r²SCAN+rVV10, optB88-vdW and RPBE are single points on those structures. optB88-vdW is close kin to rev-vdW-DF2, so their agreement shows little, and RPBE has no dispersion, so it binds large fragments too weakly. A star marks what is adsorbed. Each fragment is alone in its cell on a clean face, where a film that grows is crowded and rough. Energies are electronic, with no zero-point energy unless they say so. Against 15 barriers of small molecules on Ru, Rh, Ir and NiAl, derived from measurements (three are those of functionals that match molecular beams, one of them RPBE), the mean absolute error was 0.41 eV (46% of the mean size) in rev-vdW-DF2, 0.50 (55%) in r²SCAN+rVV10, 0.35 (39%) in optB88-vdW and 0.16 (18%) in RPBE. On average rev-vdW-DF2 put the 7 from the gas 0.56 eV (77%) too low, the 5 splittings on the surface 0.29 eV (31%) too low and the 3 recombinations 0.28 eV (22%) too high. In rev-vdW-DF2, 29 differences between them of over 0.2 eV (0.87 on average) were 58% off, and 86% had the right sign. So rev-vdW-DF2 missed our pass mark (0.2 eV and 25%, with differences under 50% off and 85% right in sign). RPBE met it. Trends between faces are barely tested. No measured case had a halogen, a precursor or a large ligand, or was on Mo or a silicide."], "members": [{"member": "CsCl-type RuSi(110)", "rev-vdW-DF2": 0.83, "r²SCAN+rVV10": 0.9, "optB88-vdW": 0.95, "RPBE": 0.96}, {"member": "Ru(0001)", "rev-vdW-DF2": 0.21, "r²SCAN+rVV10": 0.22, "optB88-vdW": 0.32, "RPBE": 0.34}, {"member": "Ru(10-11)", "rev-vdW-DF2": 0.23, "r²SCAN+rVV10": 0.2, "optB88-vdW": 0.35, "RPBE": 0.48}, {"member": "Ru(10-15)", "rev-vdW-DF2": 0.19, "r²SCAN+rVV10": 0.21, "optB88-vdW": 0.23, "RPBE": 0.18}, {"member": "RuAl(100)", "rev-vdW-DF2": 0.97, "r²SCAN+rVV10": 1.05, "optB88-vdW": 0.98, "RPBE": 0.98}, {"member": "RuAl(110)", "rev-vdW-DF2": 0.38, "r²SCAN+rVV10": 0.35, "optB88-vdW": 0.45, "RPBE": 0.41}], "agreement": {"margin": 0.05, "all methods but RPBE": {"on_each_member's_sign": {"agree": 6, "disagree": 0}, "on_each_pair's_order": {"agree": 11, "disagree": 0, "too_close_to_tell": 4}}, "all methods": {"on_each_member's_sign": {"agree": 6, "disagree": 0}, "on_each_pair's_order": {"agree": 10, "disagree": 1, "too_close_to_tell": 4}}, "r²SCAN+rVV10 against rev-vdW-DF2": {"on_each_member's_sign": {"agree": 6, "disagree": 0}, "on_each_pair's_order": {"agree": 12, "disagree": 0, "too_close_to_tell": 3}, "mean_difference": 0.02, "mean_absolute_difference_as_percent_of_the_mean_size": 8.5, "mean_absolute_difference_in_changes_between_members_as_percent_of_their_mean_size": 14.6}, "optB88-vdW against rev-vdW-DF2": {"on_each_member's_sign": {"agree": 6, "disagree": 0}, "on_each_pair's_order": {"agree": 11, "disagree": 0, "too_close_to_tell": 4}, "mean_difference": 0.0783, "mean_absolute_difference_as_percent_of_the_mean_size": 16.7, "mean_absolute_difference_in_changes_between_members_as_percent_of_their_mean_size": 14.0}, "RPBE against rev-vdW-DF2": {"on_each_member's_sign": {"agree": 6, "disagree": 0}, "on_each_pair's_order": {"agree": 10, "disagree": 1, "too_close_to_tell": 4}, "mean_difference": 0.09, "mean_absolute_difference_as_percent_of_the_mean_size": 19.9, "mean_absolute_difference_in_changes_between_members_as_percent_of_their_mean_size": 29.8}}}]}